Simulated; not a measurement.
{"subject": "InGaZnO₄ with Re on 11.1% of the Zn sites (1.4×10²¹ cm⁻³)", "series": ["Dopants on 11.1% of the Zn sites of InGaZnO₄ (1.4×10²¹ cm⁻³)", "Re on Zn in InGaZnO₄"], "host": {"name": "InGaZnO₄", "space_group": "R3m", "conventional_vectors_ang": {"a": [-1.655, 2.867, 0.0], "b": [3.311, 0.0, 0.0], "c": [0.0, 0.0, -25.765]}, "about": "Its lattice was relaxed beforehand in our DFT code, with r²SCAN. It's a crystal with its Ga and Zn in separate layers. Real IGZO has those mixed, and in transistors is mostly amorphous.", "conduction_edge_at": "Γ", "valence_edge_at": "0.33 of the way from Γ to Z"}, "cell": {"about": "One neutral dopant in a periodic cell with the undoped lattice, so the dopants form an ordered array, all of them substitutional, with no pairs, clusters or compensating defects. It doesn't show whether so much can be dissolved, or how much of it would be active in a real sample. In particular, one neutral dopant can't form a negative DX centre by taking another's electron.", "formula": "Zn8In9Ga9O36Re", "nearest_dopants_apart_ang": 9.9, "vectors_ang": [[-4.966, 8.601, 0.0], [9.932, 0.0, 0.0], [4.966, -0.956, -8.588]]}, "structure": {"method": "r²SCAN in VASP 6.6.1 (our patched build), on a k-mesh of 3×3×3, through Γ, with our own optimiser. PBEsol first relaxed 7 starts with no symmetry in a cell of 63 atoms: the dopant on its site, with its neighbours moved out or in, with a bond broken in either of two ways, and shaken. r²SCAN then relaxed the lowest few there, each with the symmetry that it nearly had, and the best once more with no symmetry and a bond stretched. That search was repeated in a cell of 28 atoms, where free electrons cost more, and its best form, if new, was tried too. A form with less symmetry is taken only if it's lower by about 0.03 eV. In r²SCAN, a dopant whose valence differs from the replaced atom's began with a moment, and unless one is given lost it, or was lower without it. A hybrid's own relaxation, which wasn't run, might trap a carrier that this leaves free.", "known_error": "The search can miss a lower form for a dopant with two or more spare electrons. ", "site": "Zn site, beside 4 O", "point_group": "1", "keeps_the_site's_symmetry": false, "dopant's_move_ang": 0.32, "bonds_ang": ["O 2.012", "O 2.013", "O 2.017", "O 2.141", "O 2.268"], "moment_bohr_magnetons": 3.96, "the_replaced_atom's_bonds_ang": ["O 1.969", "O 1.993", "O 1.993", "O 1.993"], "atoms_near_the_dopant_ang": ["Re 0.000 0.000 0.000", "O 0.185 -0.113 -2.000", "O -1.470 -1.310 0.416", "O 0.395 1.931 0.430", "O 0.148 -0.089 2.134", "O 1.923 -1.116 0.448", "Zn -3.072 -0.146 -0.117", "Zn -1.412 2.733 -0.127", "Ga 0.278 1.844 2.478", "Ga -1.460 -1.163 2.480", "Ga 1.910 -1.110 2.395", "Zn 2.046 2.785 -0.185", "Zn -1.396 -3.164 -0.200", "O -3.048 1.761 0.454", "Zn 3.564 -0.138 -0.106", "Zn 1.907 -3.025 -0.123", "In 0.253 1.789 -3.168", "In -1.442 -1.108 -3.193", "O -3.055 -0.151 -2.082", "O -1.396 2.726 -2.086", "In 1.901 -1.101 -3.107", "O -3.052 -0.165 2.357", "O -1.392 2.718 2.383", "O 1.918 2.730 -2.123", "O -1.425 -3.015 -2.148", "O 0.264 -3.998 0.441", "O 3.597 1.768 0.457", "O 3.538 -0.132 -2.067", "O 1.898 -3.004 -2.087", "O -1.397 -3.041 2.440", "O 1.941 2.731 2.456"], "other_forms": [{"energy_over_it_eV": 0.13, "site": "Zn site, beside 4 O", "point_group": "m", "dopant's_move_ang": 0.23, "bonds_ang": ["O 2.005", "O 2.006", "O 2.141", "O 2.154", "O 2.154"], "moment_bohr_magnetons": 3.98}, {"energy_over_it_eV": 0.24, "site": "Zn site, beside 4 O", "point_group": "m", "dopant's_move_ang": 0.16, "bonds_ang": ["O 1.965", "O 1.970", "O 1.970", "O 2.113", "O 2.157"], "moment_bohr_magnetons": "0.1 or less in the whole cell"}], "notes": ["This cell's shape keeps only a mirror of the crystal's symmetry.", "Another site or form lies close, and the other methods might prefer it."]}, "lattice_strain": {"method": "r²SCAN in VASP 6.6.1 (our patched build): the doped cell's stress, less the undoped cell's and corrected for the plane waves' cutoff and the forces left on its atoms, over the host's stiffness. This is the strain that would free the cell, to first order, averaged over the dopant's orientations. It includes the free carriers' own effect. The bands below are at the undoped lattice, and the gap's further change is the undoped host's under this strain, in r²SCAN.", "known_error": "Against measured lattices, for 17 dopants in Si, Ge, diamond, GaAs, GaSb and two oxides, the median error in the strain over the dopants' density was 0.25 Å³, or 9%, with every sign right, which passed our check. In those oxides, Nb's in SrTiO₃ was 1% too large, and Sn's in In₂O₃ 37% too small. It has no layered host.", "mean_linear_strain_percent": 0.443, "by_axis_percent": {"across c": 0.612, "along c": 0.105}, "linear_strain_over_the_dopants'_density_ang3": 3.25, "gap's_further_change_eV": -0.043}, "bands": {"method": "Each method is a self-consistent run in VASP 6.6.1 (our patched build) on the structure above, with a Gaussian smearing of 0.08 eV and no spin–orbit coupling. Our own script unfolds its orbitals by projecting them on the host's Bloch states. A doped cell's band edge is where most of the weight of the host's edge state has gone, so the dopant's own states may lie in the gap beyond it. Where the dopant splits degenerate states, an edge or valley is the mean of those that fold onto one k-point of the cell. Changes are from the same cell with no dopant, and an edge's own shift is against the mean potential at the cores of the host's atoms beyond the dopant's neighbours. A share on an atom is that of the weight within all the atoms' spheres. Carriers count as free where over half of their orbital (or 35%, if that gives a whole number of them) lies on the host's few states nearest the edge, or nearly all on its nearest dozen, and the edge itself holds some. Two filled orbitals that share one such state evenly count as one. The plane waves reach 430 eV, with the PAW files Ga_d_GW, In_d_GW, O_GW, Re_pv and Zn_GW. The undoped host's Fermi surface for that many carriers comes from fine k-meshes of its primitive cell, in the same method, at 0 K, and gives the rigid bands' values. The unfolded band's shift and slope at one pair of k-points then give the values with the dopant, and those with the same carriers in a uniform background in its place. Those points lie away from the array's Bragg planes, on HSE06's surface for the nearest of 0.5, 1, 2 or 3 carriers in the cell. An ordered array also slows an orbital just by mixing in the host's states that it folds nearby, as a random alloy wouldn't. So the slope is divided by that which the same mixture of up to 14 of the nearest would have in the rigid bands. The Fermi level and the edges keep the array's repulsion between those states, except among nearly level ones, whose mean is taken. The optical mass is ne²/ε₀ωp², with ωp unscreened, so a measured plasma edge lies lower by about √ε∞. It has no enhancement by phonons. None of these functionals has the carriers' dynamical screening, which narrows a real doped crystal's gap, and only the hybrid has part of their exchange. The absorption edge is the lowest vertical transition that the carriers don't block, whether or not it's allowed, with no excitons or band tails. The band that holds no carriers is taken to shift as its edge does. The array folds host states near the conduction edge onto each other, and the dopant's self-consistent potential mixes them. The scattering potential is the root-mean-square matrix element between those that first become nearly level, about 1.51 eV from the edge and 0.73 Å⁻¹ apart, times the cell's volume. Where a second band is nearly level at the same wavevector, the mean includes the element with it too, which may be zero by symmetry. In the Born approximation the rate of scattering between them goes as its square. It isn't a mobility, and says nothing of scattering between other states. It's left out where the dopant mixes them strongly with further levels. Levels are from the doped cell's valence edge, and their ranges are over the k-points that were run. The dopant's own are the states with over a quarter of their weight on it, within the energies that were looked at. For these levels, an edge that isn't well defined is taken as the undoped cell's, aligned by the potential at the cores, or, in a cell with no free carriers or partly filled band, as its lowest empty level, if that is higher.", "known_error": "The masses missed our check against measured plasma energies: for 10 pairs of host and dopant, HSE06's median error was 32%, and the meta-GGAs' 19 to 34%. In HSE06, Mo in In₂O₃ got no mass, and counts as a miss. P in Ge was within 1%, Sn in In₂O₃ about 10% too light, C in GaAs 45% too heavy, and Nb in SrTiO₃ 65% too light. Two labs' masses for Al in ZnO themselves differ by a factor of 1.8. The rise of the absorption edge, or of the Fermi level over the valence edge, missed our check: for 10 donors in oxides and GaN, HSE06's was always above the measured one, by a median of 0.24 eV, or 82%, and the meta-GGAs' by 0.23 to 0.29 eV. It had the right order in 39 of the 41 pairs of one lab's samples that differ by over 0.05 eV. The gap's narrowing by carriers missed our check: for Si in β-Ga₂O₃ and Zn in GaAs, HSE06 gave only about 12% of that inferred from measurements, and the meta-GGAs about 5%. Which of a dopant's carriers are bound, and its own levels, weren't checked against measurements, and one dopant in a cell can't be a mixture of charge states. Mo on 6.25% of In₂O₃'s In sites has no free electrons here in HSE06, though measured Mo-doped films have 2 to 5×10²⁰ cm⁻³. In our tests on F in ZnO and Al in Si, a cutoff of 620 eV with finer grids moved the meta-GGAs' change of gap, Fermi level and mass by at most 1%. For Al in 54 atoms of Si, a finer k-mesh moved HSE06's by 3%, 1% and under 1%. The array's shape matters. For 147 dopants in two shapes of cell, scaled to one concentration, r²SCAN's change of gap differed by a median of 0.012 eV (28% of it), and for one in ten by over 0.04 eV, or more than its own size. Between two shapes of cell, for 120 donors and acceptors in r²SCAN, the dopant's effect on the Fermi level differed by a median of 0.006 eV (2% of its depth), and for one in ten by over 0.04 eV (9%). Its effect on the mass differed by under 4% of the mass for nine in ten. ", "HSE06, a screened hybrid": {"k_mesh": "2×2×2, shifted off Γ", "spin": "It was started with a moment, and the array's moments are all parallel. An edge's level is the two spins' mean.", "outcome": "Each dopant gives 1 free electron to the host's conduction band, or 1.4×10²¹ cm⁻³.", "moment_bohr_magnetons": {"cell": 3.99, "in_the_dopant's_sphere": 2.95, "in_its_neighbours'": 0.36}, "undoped_gap_eV": 2.995, "gap_change_eV": 0.058, "conduction_edge": {"shift_eV": -0.067, "weight_kept_percent": 72, "on_the_dopant_percent": 9.6, "split_in_the_majority_spin_between": [{"shift_eV": -0.913, "weight_percent": 26}, {"shift_eV": 0.031, "weight_percent": 72}], "minority_spin_over_majority_eV": -0.197}, "valence_edge": {"shift_eV": -0.125, "weight_kept_percent": 63, "on_the_dopant_percent": 0.6, "minority_spin_over_majority_eV": 0.049}, "free_electrons": {"with_the_dopant": {"fermi_level_above_the_conduction_edge_eV": 1.268, "fermi_level_above_the_valence_edge_eV": 4.32, "absorption_edge's_rise_eV": 1.317, "optical_mass_in_electron_masses": 0.461, "unscreened_plasma_energy_eV": 2.02}, "undoped_in_a_uniform_background": {"gap_change_eV": -0.13, "fermi_level_above_the_conduction_edge_eV": 1.374, "absorption_edge's_rise_eV": 1.253, "optical_mass_in_electron_masses": 0.441, "unscreened_plasma_energy_eV": 2.06}, "undoped_with_rigid_bands": {"fermi_level_above_the_conduction_edge_eV": 1.329, "absorption_edge's_rise_eV": 1.338, "optical_mass_in_electron_masses": 0.453, "optical_mass_by_axis": {"across c": 0.424, "along c": 0.526}, "unscreened_plasma_energy_eV": 2.04, "states_at_the_fermi_level_per_eV_cm3": 2e+21}}, "band_at_the_fermi_surface": {"slope_over_the_undoped_band's": 0.98, "with_only_the_seven_nearest_put_down_to_the_array": 0.98, "with_the_array's_own_slowing": 0.98, "weight_kept_percent": 94, "on_the_dopant_percent": 3.3, "mostly_in_its_shell": "d", "on_the_replaced_atom_when_undoped_percent": 0.9}, "scattering_potential_for_electrons_eV_ang3": 24.0, "impurity_bands_in_the_gap": [{"spin": "majority", "mean_eV": 1.23, "range_eV": [1.23, 1.25], "filled_percent": 100, "on_the_dopant_percent": 69, "on_its_neighbours_percent": 17, "can_hold_electrons": 1}, {"spin": "majority", "mean_eV": 1.51, "range_eV": [1.49, 1.52], "filled_percent": 100, "on_the_dopant_percent": 67, "on_its_neighbours_percent": 21, "can_hold_electrons": 1}, {"spin": "majority", "mean_eV": 2.38, "range_eV": [2.21, 2.5], "filled_percent": 100, "on_the_dopant_percent": 62, "on_its_neighbours_percent": 25, "can_hold_electrons": 2}], "dopant's_own_levels": [{"shell": "d", "lies": "in the gap", "spin": "majority", "mean_eV": 1.23, "range_eV": [1.23, 1.24], "filled_percent": 100, "on_the_dopant_percent": 69}, {"shell": "d", "lies": "in the gap", "spin": "majority", "mean_eV": 1.51, "range_eV": [1.5, 1.52], "filled_percent": 100, "on_the_dopant_percent": 67}, {"shell": "d", "lies": "in the gap", "spin": "majority", "mean_eV": 2.39, "range_eV": [2.31, 2.45], "filled_percent": 100, "on_the_dopant_percent": 62}, {"shell": "d", "lies": "in the conduction band", "spin": "minority", "mean_eV": 5.48, "range_eV": [5.31, 5.65], "filled_percent": 0, "on_the_dopant_percent": 67}, {"shell": "d", "lies": "in the conduction band", "spin": "minority", "mean_eV": 6.15, "range_eV": [6.07, 6.24], "filled_percent": 0, "on_the_dopant_percent": 54}], "energies_looked_at_eV": [-1.1, 6.6]}, "r²SCAN, a meta-GGA": {"k_mesh": "3×3×3, through Γ", "spin": "It was started with a moment, and the array's moments are all parallel. An edge's level is the two spins' mean.", "outcome": "Each dopant gives 1 free electron to the host's conduction band, or 1.4×10²¹ cm⁻³.", "moment_bohr_magnetons": {"cell": 3.96, "in_the_dopant's_sphere": 2.89, "in_its_neighbours'": 0.41}, "undoped_gap_eV": 1.749, "conduction_edge": {"note": "It isn't well defined, since the dopant spreads its weight over levels that lie well apart.", "split_in_the_majority_spin_between": [{"shift_eV": -0.286, "weight_percent": 69}, {"shift_eV": 0.456, "weight_percent": 29}]}, "valence_edge": {"shift_eV": -0.136, "weight_kept_percent": 68, "on_the_dopant_percent": 0.9, "minority_spin_over_majority_eV": 0.048}, "free_electrons": {"with_the_dopant": {"fermi_level_above_the_valence_edge_eV": 3.199, "absorption_edge's_rise_eV": 1.442, "optical_mass_in_electron_masses": 0.497, "unscreened_plasma_energy_eV": 1.94}, "undoped_in_a_uniform_background": {"gap_change_eV": -0.002, "fermi_level_above_the_conduction_edge_eV": 1.344, "absorption_edge's_rise_eV": 1.35, "optical_mass_in_electron_masses": 0.463, "unscreened_plasma_energy_eV": 2.01}, "undoped_with_rigid_bands": {"fermi_level_above_the_conduction_edge_eV": 1.338, "absorption_edge's_rise_eV": 1.346, "optical_mass_in_electron_masses": 0.464, "optical_mass_by_axis": {"across c": 0.444, "along c": 0.512}, "unscreened_plasma_energy_eV": 2.01, "states_at_the_fermi_level_per_eV_cm3": 2.1e+21}}, "band_at_the_fermi_surface": {"slope_over_the_undoped_band's": 0.94, "with_only_the_seven_nearest_put_down_to_the_array": 0.94, "with_the_array's_own_slowing": 0.93, "weight_kept_percent": 91, "on_the_dopant_percent": 4.7, "mostly_in_its_shell": "d", "on_the_replaced_atom_when_undoped_percent": 0.8}, "impurity_bands_in_the_gap": [{"spin": "majority", "mean_eV": 1.09, "range_eV": [1.07, 1.1], "filled_percent": 100, "on_the_dopant_percent": 70, "on_its_neighbours_percent": 16, "can_hold_electrons": 1}, {"spin": "majority", "mean_eV": 1.37, "range_eV": [1.35, 1.39], "filled_percent": 100, "on_the_dopant_percent": 68, "on_its_neighbours_percent": 20, "can_hold_electrons": 1}], "dopant's_own_levels": [{"shell": "d", "lies": "in the gap", "spin": "majority", "mean_eV": 1.09, "range_eV": [1.07, 1.1], "filled_percent": 100, "on_the_dopant_percent": 70}, {"shell": "d", "lies": "in the gap", "spin": "majority", "mean_eV": 1.37, "range_eV": [1.35, 1.39], "filled_percent": 100, "on_the_dopant_percent": 68}, {"shell": "d", "lies": "in the conduction band", "spin": "majority", "mean_eV": 2.15, "range_eV": [1.94, 2.34], "filled_percent": 100, "on_the_dopant_percent": 60}, {"shell": "d", "lies": "in the conduction band", "spin": "minority", "mean_eV": 4.3, "range_eV": [3.89, 5.0], "filled_percent": 0, "on_the_dopant_percent": 63}], "energies_looked_at_eV": [-1.1, 5.4]}, "TASK, a meta-GGA made for band gaps": {"k_mesh": "3×3×3, through Γ", "spin": "It was started with a moment, and the array's moments are all parallel. An edge's level is the two spins' mean.", "outcome": "Each dopant gives 1 free electron to the host's conduction band, or 1.4×10²¹ cm⁻³.", "moment_bohr_magnetons": {"cell": 3.98, "in_the_dopant's_sphere": 3.13, "in_its_neighbours'": 0.28}, "undoped_gap_eV": 2.671, "gap_change_eV": 0.134, "conduction_edge": {"shift_eV": -0.007, "weight_kept_percent": 81, "on_the_dopant_percent": 7.0, "split_in_the_majority_spin_between": [{"shift_eV": -1.016, "weight_percent": 17}, {"shift_eV": 0.043, "weight_percent": 81}], "minority_spin_over_majority_eV": -0.101}, "valence_edge": {"shift_eV": -0.142, "weight_kept_percent": 68, "on_the_dopant_percent": 1.1, "minority_spin_over_majority_eV": 0.058}, "free_electrons": {"with_the_dopant": {"fermi_level_above_the_conduction_edge_eV": 1.18, "fermi_level_above_the_valence_edge_eV": 3.985, "absorption_edge's_rise_eV": 1.302, "optical_mass_in_electron_masses": 0.493, "unscreened_plasma_energy_eV": 1.95}, "undoped_in_a_uniform_background": {"gap_change_eV": -0.034, "fermi_level_above_the_conduction_edge_eV": 1.261, "absorption_edge's_rise_eV": 1.239, "optical_mass_in_electron_masses": 0.47, "unscreened_plasma_energy_eV": 2.0}, "undoped_with_rigid_bands": {"fermi_level_above_the_conduction_edge_eV": 1.249, "absorption_edge's_rise_eV": 1.26, "optical_mass_in_electron_masses": 0.474, "optical_mass_by_axis": {"across c": 0.443, "along c": 0.549}, "unscreened_plasma_energy_eV": 1.99, "states_at_the_fermi_level_per_eV_cm3": 2.1e+21}}, "band_at_the_fermi_surface": {"slope_over_the_undoped_band's": 0.96, "with_only_the_seven_nearest_put_down_to_the_array": 0.96, "with_the_array's_own_slowing": 0.95, "weight_kept_percent": 94, "on_the_dopant_percent": 3.7, "mostly_in_its_shell": "d", "on_the_replaced_atom_when_undoped_percent": 0.8}, "scattering_potential_for_electrons_eV_ang3": 13.0, "impurity_bands_in_the_gap": [{"spin": "majority", "mean_eV": 0.93, "range_eV": [0.91, 0.94], "filled_percent": 100, "on_the_dopant_percent": 68, "on_its_neighbours_percent": 18, "can_hold_electrons": 1}, {"spin": "majority", "mean_eV": 1.27, "range_eV": [1.26, 1.29], "filled_percent": 100, "on_the_dopant_percent": 65, "on_its_neighbours_percent": 22, "can_hold_electrons": 1}, {"spin": "majority", "mean_eV": 1.86, "range_eV": [1.8, 1.88], "filled_percent": 100, "on_the_dopant_percent": 55, "on_its_neighbours_percent": 28, "can_hold_electrons": 1}, {"spin": "majority", "mean_eV": 2.19, "range_eV": [2.13, 2.24], "filled_percent": 100, "on_the_dopant_percent": 64, "on_its_neighbours_percent": 25, "can_hold_electrons": 1}], "dopant's_own_levels": [{"shell": "d", "lies": "in the gap", "spin": "majority", "mean_eV": 0.93, "range_eV": [0.91, 0.94], "filled_percent": 100, "on_the_dopant_percent": 68}, {"shell": "d", "lies": "in the gap", "spin": "majority", "mean_eV": 1.27, "range_eV": [1.26, 1.29], "filled_percent": 100, "on_the_dopant_percent": 65}, {"shell": "d", "lies": "in the gap", "spin": "majority", "mean_eV": 1.86, "range_eV": [1.8, 1.88], "filled_percent": 100, "on_the_dopant_percent": 55}, {"shell": "d", "lies": "in the gap", "spin": "majority", "mean_eV": 2.19, "range_eV": [2.16, 2.24], "filled_percent": 100, "on_the_dopant_percent": 64}, {"shell": "d", "lies": "in the conduction band", "spin": "minority", "mean_eV": 5.18, "range_eV": [4.75, 5.86], "filled_percent": 0, "on_the_dopant_percent": 65}, {"shell": "d", "lies": "in the conduction band", "spin": "majority", "mean_eV": 5.2, "range_eV": [5.06, 5.35], "filled_percent": 0, "on_the_dopant_percent": 49}], "energies_looked_at_eV": [-1.1, 6.3]}, "LAK, a meta-GGA made for gaps and bonding": {"k_mesh": "3×3×3, through Γ", "spin": "It was started with a moment, and the array's moments are all parallel. An edge's level is the two spins' mean.", "outcome": "Each dopant gives 1 free electron to the host's conduction band, or 1.4×10²¹ cm⁻³.", "moment_bohr_magnetons": {"cell": 3.97, "in_the_dopant's_sphere": 3.0, "in_its_neighbours'": 0.41}, "undoped_gap_eV": 1.981, "gap_change_eV": 0.273, "conduction_edge": {"shift_eV": 0.137, "weight_kept_percent": 52, "on_the_dopant_percent": 15.0, "split_in_the_majority_spin_between": [{"shift_eV": -0.457, "weight_percent": 46}, {"shift_eV": 0.283, "weight_percent": 52}], "minority_spin_over_majority_eV": -0.291}, "valence_edge": {"shift_eV": -0.136, "weight_kept_percent": 68, "on_the_dopant_percent": 1.0, "minority_spin_over_majority_eV": 0.053}, "free_electrons": {"with_the_dopant": {"fermi_level_above_the_conduction_edge_eV": 1.16, "fermi_level_above_the_valence_edge_eV": 3.415, "absorption_edge's_rise_eV": 1.422, "optical_mass_in_electron_masses": 0.489, "unscreened_plasma_energy_eV": 1.96}, "undoped_in_a_uniform_background": {"gap_change_eV": 0.017, "fermi_level_above_the_conduction_edge_eV": 1.312, "absorption_edge's_rise_eV": 1.337, "optical_mass_in_electron_masses": 0.463, "unscreened_plasma_energy_eV": 2.02}, "undoped_with_rigid_bands": {"fermi_level_above_the_conduction_edge_eV": 1.309, "absorption_edge's_rise_eV": 1.317, "optical_mass_in_electron_masses": 0.464, "optical_mass_by_axis": {"across c": 0.443, "along c": 0.511}, "unscreened_plasma_energy_eV": 2.01, "states_at_the_fermi_level_per_eV_cm3": 2.1e+21}}, "band_at_the_fermi_surface": {"slope_over_the_undoped_band's": 0.95, "with_only_the_seven_nearest_put_down_to_the_array": 0.95, "with_the_array's_own_slowing": 0.94, "weight_kept_percent": 93, "on_the_dopant_percent": 4.0, "mostly_in_its_shell": "d", "on_the_replaced_atom_when_undoped_percent": 0.9}, "scattering_potential_for_electrons_eV_ang3": 20.0, "impurity_bands_in_the_gap": [{"spin": "majority", "mean_eV": 0.92, "range_eV": [0.91, 0.94], "filled_percent": 100, "on_the_dopant_percent": 69, "on_its_neighbours_percent": 17, "can_hold_electrons": 1}, {"spin": "majority", "mean_eV": 1.21, "range_eV": [1.19, 1.23], "filled_percent": 100, "on_the_dopant_percent": 66, "on_its_neighbours_percent": 21, "can_hold_electrons": 1}, {"spin": "majority", "mean_eV": 1.86, "range_eV": [1.66, 1.89], "filled_percent": 100, "on_the_dopant_percent": 54, "on_its_neighbours_percent": 26, "can_hold_electrons": 1}, {"spin": "majority", "mean_eV": 2.13, "range_eV": [2.08, 2.19], "filled_percent": 100, "on_the_dopant_percent": 64, "on_its_neighbours_percent": 24, "can_hold_electrons": 1}], "dopant's_own_levels": [{"shell": "d", "lies": "in the gap", "spin": "majority", "mean_eV": 0.92, "range_eV": [0.91, 0.94], "filled_percent": 100, "on_the_dopant_percent": 69}, {"shell": "d", "lies": "in the gap", "spin": "majority", "mean_eV": 1.21, "range_eV": [1.2, 1.23], "filled_percent": 100, "on_the_dopant_percent": 66}, {"shell": "d", "lies": "in the gap", "spin": "majority", "mean_eV": 2.01, "range_eV": [1.66, 2.4], "filled_percent": 100, "on_the_dopant_percent": 60}, {"shell": "d", "lies": "in the conduction band", "spin": "minority", "mean_eV": 4.7, "range_eV": [4.2, 5.27], "filled_percent": 0, "on_the_dopant_percent": 65}, {"shell": "d", "lies": "in the conduction band", "spin": "majority", "mean_eV": 5.14, "range_eV": [4.94, 5.3], "filled_percent": 0, "on_the_dopant_percent": 37}], "energies_looked_at_eV": [-1.1, 5.8]}, "agreement": "The methods agree on the number of free carriers. At the undoped lattice the gap widens in HSE06, TASK and LAK. Against the rigid bands', the optical mass changes by no more than 8% in HSE06, r²SCAN, TASK and LAK."}, "run_times": ["PBEsol relaxation of a doped cell in VASP, 14 runs (28 to 63 atoms): 101 to 2,390 s each on 8 vCPUs (AMD EPYC, Intel Xeon).", "r²SCAN relaxation of a doped cell in VASP, 7 runs (28 to 63 atoms): 2,038 to 9,249 s each on 32 vCPUs (AMD EPYC, Intel Xeon).", "r²SCAN relaxation of a doped cell in VASP (28 atoms): 736 s on 8 vCPUs (AMD EPYC).", "r²SCAN relaxation of a doped cell in VASP (28 atoms): 2,527 s on 16 vCPUs (AMD EPYC).", "r²SCAN bands of the doped cell in VASP (63 atoms): 2,004 s on 32 vCPUs (AMD EPYC).", "r²SCAN bands of the undoped cell in VASP (63 atoms): 956 s on 32 vCPUs (AMD EPYC).", "r²SCAN bands of the undoped cell with carriers in a uniform background in VASP (63 atoms): 1,035 s on 32 vCPUs (AMD EPYC).", "TASK bands of the doped cell in VASP (63 atoms): 5,389 s on 32 vCPUs (Intel Xeon).", "TASK bands of the undoped cell in VASP (63 atoms): 1,059 s on 32 vCPUs (AMD EPYC).", "TASK bands of the undoped cell with carriers in a uniform background in VASP (63 atoms): 1,201 s on 32 vCPUs (AMD EPYC).", "LAK bands of the doped cell in VASP (63 atoms): 1,706 s on 32 vCPUs (AMD EPYC).", "LAK bands of the undoped cell in VASP (63 atoms): 660 s on 32 vCPUs (AMD EPYC).", "LAK bands of the undoped cell with carriers in a uniform background in VASP (63 atoms): 669 s on 32 vCPUs (AMD EPYC).", "HSE06 bands of the doped cell in VASP (63 atoms): 11,186 s on 32 vCPUs (AMD EPYC).", "HSE06 bands of the undoped cell in VASP (63 atoms): 5,249 s on 32 vCPUs (AMD EPYC).", "HSE06 bands of the undoped cell with carriers in a uniform background in VASP (63 atoms): 11,354 s on 32 vCPUs (Intel Xeon).", "r²SCAN stress of the doped cell in VASP (63 atoms): 3,867 s on 32 vCPUs (AMD EPYC).", "r²SCAN stress of the undoped cell in VASP (63 atoms): 613 s on 32 vCPUs (AMD EPYC)."]}